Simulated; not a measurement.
{"formula": "MnZn2", "space_group": "P6/mmm", "property": "orbital make-up of the electronic states", "method": {"name": "r²SCAN, with Löwdin's projections of the states", "program": "our DFT code", "known_error": "In our tests on 61 crystals, our DFT code and VASP agreed within 0.05 eV on a centre and 1 point on a share nine times in ten, but another choice of orbitals often changes a share by 10 to 60% of itself, and typically moves a centre by 0.1 eV, or by 0.3 for an early metal's d and 0.7 for a metal's p."}, "notes": ["Our DFT code projects the states on free atoms' orbitals, made orthogonal by Löwdin's method, and our own script averages over energy, so counts and shares are approximate.", "A shell's centre is the mean energy of the middle 80% of its filled states, over all its element's atoms, and its marks are the means around their 10% and 90% points. Its count includes its share of the bonds, so a formally empty shell has one too.", "In our tests against measurement (in arXiv:1505.05245 and arXiv:2007.11150), r²SCAN put the d states of Zn and Cd 1.6 to 3.2 eV too high.", "Energies are from the Fermi level, and states are counted down to −12 eV, or −17 for Zn 3d. A shell may have gaps between its marks, so its centre is a mean and needn't be a level. Weight in a distant band can pull a mark far out, and the centre too.", "Densities of states are of both spins, and are converged to about 5%, except beside narrow peaks and in dips. Those at the Fermi level are averaged over about 0.1 eV, so beside a steep edge they take in its tail.", "The remaining notes are on the crystal's structure and ground state.", "A non-collinear magnetic order, of which none was calculated, may be lower.", "r²SCAN can give a metal moments that are too large, or that the real one lacks, and can choose the wrong order.", "r²SCAN's large moments on Mn made several metals' volumes over 5% too large in our tests."], "caution": "Some of these results are doubtful; see the notes after them.", "structure": {"cell": {"a": 4.235, "c": 2.771}, "sites": [["Mn", "1a", 0, 0, 0], ["Zn", "2d", "1/3", "2/3", 0.5]], "relaxed_in": "r²SCAN", "starting_structure": "a calculated one from the Alexandria database"}, "values": {"filled_shells": {"Mn 3d": {"electrons_per_atom": 5.7, "centre_eV": -3.14, "lower_mark_eV": -4.7, "upper_mark_eV": -1.3}, "Zn 3d": {"electrons_per_atom": 10.0, "centre_eV": -7.77, "lower_mark_eV": -8.3, "upper_mark_eV": -7.1}}, "states_at_the_fermi_level_per_eV_per_atom": 0.3, "mean_states_per_eV_per_atom_in_ranges_from_the_fermi_level": {"−1.5 to 0 eV": 0.39, "−0.3 to 0 eV": 0.29, "0 to 0.3 eV": 0.36, "0 to 1.5 eV": 0.47}, "shares_at_the_fermi_level_percent": {"Mn 3d": 51, "Zn 3d": 2, "the rest": 48}, "states_at_the_fermi_level_per_eV_per_atom_of_its_element": {"Mn 3d": 0.46, "Zn 3d": 0.007}}, "ground_state": {"method": "r²SCAN", "program": "our DFT code", "energy_above_hull_meV_per_atom": 0, "magnetic_order": "antiferromagnetic"}, "notes_on_the_results": {"notes": ["Within 1.5 eV of the Fermi level the density of states, per eV and atom and averaged over about 0.1 eV, is highest (0.64) at the upper end of that range. Within 1.5 eV of the Fermi level it is lowest (0.27) at −0.05 eV.", "The rest of the states lies in shells that aren't named, such as most elements' outer s, or in no orbital, as between the atoms. At the Fermi level it is so large that the named shells are a poor description. Most metals' empty p shells aren't projected on, so their neighbours' counts and shares take in part of that weight.", "The remaining notes are on the crystal's structure and ground state.", "In its magnetic order, a distortion strains the crystal by up to 0.3%, which is averaged out in the structure that is given."]}, "run_times": {"this_property": ["Our DFT code, r²SCAN single point with density of states (6 atoms, 585 k-points, 3,456-point k-mesh for the density of states, spin-polarised): 25 s on 16 vCPUs (Intel Xeon)."]}}